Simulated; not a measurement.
{"formula": "CeNiIn", "space_group": "P-62m", "property": "surface energy and work function", "of": {"face": "(1 0 -1 0)", "termination": "Ce, with Ni at 0.51 Å beneath it as cut"}, "method": {"name": "r²SCAN on a slab", "program": "dft"}, "notes": ["The cut breaks 13.6 Ce–Ce (3.89 to 3.90 Å), 13.6 Ce–In (3.20 Å), 13.6 Ce–Ni (2.97 Å) and 6.8 Ni–In (2.86 Å) bonds per nm², for the two new faces together.", "The slab is bare and stoichiometric. A learned potential (PET-OMat) chose its cut and starting positions, from which r²SCAN relaxed it.", "The remaining notes are on the crystal's structure and ground state.", "r²SCAN leaves the 4f electron of trivalent Ce at the Fermi level, which can make an insulator a metal. A partly filled 4f shell has several states in r²SCAN, and a calculation can end in one that is up to 0.1 eV per atom above the lowest."], "caution": "Some of these results are doubtful; see the notes after them.", "structure": {"cell": {"a": 7.491, "c": 3.922}, "sites": [["Ce", "3f", 0.4171, 0, 0], ["Ni", "1a", 0, 0, 0], ["Ni", "2d", "1/3", "2/3", 0.5], ["In", "3g", 0.7548, 0, 0.5]], "relaxed_in": "r²SCAN", "starting_structure": "a calculated one from the Materials Project", "slab": {"atoms": 18, "thickness_A": 13.0, "surface_cell": {"a": 3.92, "b": 7.49, "gamma": 90.0}}}, "values": {"surface_energy_J_per_m2": null, "work_function_eV": null}, "ground_state": {"method": "r²SCAN", "program": "dft", "energy_above_hull_meV_per_atom": 0, "magnetic_order": "antiferromagnetic", "kind_of_order_is_decided_in_this_method": false}, "notes_on_the_results": {"notes": ["Those differ slightly, which adds to the error of any difference between the runs, and can by itself fail a check.", "The slab, or the cell that it's set against, may not have kept the crystal's state of spins and orbitals. So its figures are unreliable, and none is given as a value.", "The remaining notes are on the crystal's structure and ground state.", "The magnetic order is undecided, since the lowest states are too close to rank with confidence. Only some starts reach its moments, and DFT often gives such a metal moments that the real one lacks, so this one's may not be real.", "In its magnetic order, a distortion shifts atoms by up to 0.03 Å, which is averaged out in the structure that is given."], "on_the_method": {"known_error": "None applies, since it gives no value."}}, "run_times": {"this_property": ["The learned potential PET-OMat, first guess at the structure, which DFT may not use (18 atoms): 9 s on 4 vCPUs (AMD EPYC).", "The learned potential PET-OMat, screening and relaxations of candidate slabs, 4 runs: from 14 s (at most 97 atoms) to 2.2 min (at most 96 atoms, 8 faces) on 16 vCPUs, summing to 3.6 min.", "r²SCAN relaxation in a fixed cell, with its SCF unconverged, 5 runs (spin-polarised, cell with vacuum): from 22 min (18 atoms, 50 k-points) to 9.3 h (72 atoms, 12 k-points) on 16 vCPUs, summing to 17 h.", "r²SCAN relaxation in a fixed cell, with its SCF unconverged, 2 runs (72 atoms, 12 k-points, spin-polarised, cell with vacuum): 62 to 63 min each on 32 vCPUs.", "r²SCAN relaxation in a fixed cell, out of memory, 3 runs (spin-polarised, cell with vacuum): from 2 s (54 atoms, 15 k-points) to 3 s (72 atoms, 12 k-points) on 32 vCPUs (Intel Xeon), summing to 8 s.", "r²SCAN relaxation in a fixed cell (18 atoms, 50 k-points, spin-polarised, cell with vacuum, 7 steps): 60 min on 32 vCPUs (Intel Xeon).", "r²SCAN single point, with its SCF unconverged (18 atoms, 112 k-points, spin-polarised, cell with vacuum): 16 min on 16 vCPUs (AMD EPYC).", "r²SCAN single point (18 atoms, 112 k-points, spin-polarised, cell with vacuum): 73 min on 32 vCPUs (Intel Xeon).", "r²SCAN single point (18 atoms, 560 k-points, spin-polarised): 3.2 min on 16 vCPUs (Intel Xeon).", "Together these used 409 vCPU-hours.", "These runs were for 4 cuts of its faces together."]}}